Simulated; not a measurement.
{"material": "amorphous SiO₂/largely crystalline HfO₂ with an oxide layer of 75% Nb and 25% Ca", "family": "dipole layers between amorphous silica and largely crystalline hafnia", "design": {"dopant": "Ca", "codopant": "Nb", "share": 75}, "added_cations_1e14_per_cm2": {"Ca": 1.81, "Nb": 5.44}, "method": "Learned potentials made this structure. NEP89 quenched the two films, and PET-MAD relaxed them, and then, with every mass set to 25 u, melted the middle of the stack at 5000 K, held it at 3200 K for 4.5 ps, cooled it to 1400 K in 9 ps and then to 100 K, and relaxed it. r²SCAN at 500 eV (PAW, Γ point, dipole correction) then relaxed it for up to 12 steps, towards 0.12 eV/Å. Atoms tagged 0 stayed where the potentials put them, and those tagged 2 moved as one body. The undoped stacks' and crystalline oxides' values were calculated beforehand in the DFT code, with the same PAW files. A threshold shift is the vacuum step of a blank, which is the same stack with a layer of HfO₂, less this stack's.", "check_against_measurements": "This method missed its check: for six elements, differences between mean shifts were 0.32 V off, where 0.25 was allowed and predicting no change gives 0.44. That supports a large change's direction, and not its size. The other quantities are unchecked. No measured shift was compared for Ca. No measured shift was compared for Nb.", "limits": "There is no silicon channel, gate metal or fixed charge, and the layer was put at the interface by hand. The potentials have no explicit long-range electrostatics. PET-MAD's energies favour large dipoles more than r²SCAN's do, so it probably exaggerates differences between layers. The slab's free faces can set its gap. The melt's height is fixed by an assumed volume for each oxide, which the added thickness mostly repeats.", "note": "This is one small glass. Its step scatters from glass to glass by 0.6 to 1.2 V, depending on the layer, so only the mean of many is a prediction. A state's shares are as the DFT code divides it among the atoms, and another division would give other shares.", "zero_of_the_shifts": "The blank only adds HfO₂ to HfO₂, which should shift nothing, yet its vacuum step lies 0.26 ± 0.05 V from that of the stack with no layer, for an unknown cause. So the zero of these shifts is unsure by about that much, and those from the blank were mostly more negative than the measured ones.", "threshold_shift_of_all_cells_V": {"mean": -0.289, "standard_error": 0.073, "cells": 126, "mean_from_the_stack_with_no_layer": -0.029}, "r2SCAN": {"vacuum_step_hafnia_less_silica_eV": -1.29, "slab_gap_eV": 3.614, "highest_filled_state_shares": {"O": 0.94, "Si": 0.04, "Hf": 0.0, "Nb": 0.0, "Ca": 0.02}, "lowest_empty_state_shares": {"O": 0.32, "Si": 0.0, "Hf": 0.04, "Nb": 0.64, "Ca": 0.0}, "threshold_shift_V": -0.075, "largest_force_left_eV_per_angstrom": 0.086, "dopants": {"Ca": {"effective_coordination_number": 4.21, "oxygen_bond_angstrom": 2.35, "share_of_its_oxygens_on_Si": 0.62, "share_of_its_oxygens_on_Hf": 0.0}, "Nb": {"effective_coordination_number": 4.32, "oxygen_bond_angstrom": 1.901, "share_of_its_oxygens_on_Si": 0.26, "share_of_its_oxygens_on_Hf": 0.39}}, "Si_O_Si_bridges": 43, "oxygens_on_one_Si": 10, "O_O_bonds": 0}, "structure_from_the_learned_potentials": {"cell_angstrom": [10.5, 10.5, 30.0], "elements": "O O O O O Si Si O Si Si Si Si O O O O O O Si O O O Si O Si Si O Si Si O O O O O O Si O O O O Si O O O O Si Si Si O O O Si Si Si O O O O O O O Si O O O Si O O Si Si O O Hf O O O Hf Hf O O O O Hf O O Hf O O Hf O Hf O O O Hf O O O O O Hf Hf O O O O O O O Hf O O O O O O O Hf Hf Hf Hf O O O O O Hf O O Hf Hf O O Hf Hf O O Hf Hf O Hf Hf O O O O O O Nb O O Nb O O O O O O Nb O O O Nb Ca O Nb Ca O Nb", "tags": "0001110111010010110000111011001110100011000101001010110000100111100011111221121121211121112222111222211222222112111211222111222222121121121112211111111111111111111111111", "positions_angstrom": [[0.65, 7.372, 8.828], [7.923, 1.244, 9.057], [8.606, 9.774, 6.044], [2.839, 5.104, 11.377], [3.157, 0.493, 10.97], [7.482, 6.956, 10.237], [7.054, 9.508, 6.486], [6.325, 7.842, 10.972], [8.271, 2.785, 9.41], [5.5, 8.009, 12.367], [3.577, 5.791, 7.419], [8.921, 10.138, 17.525], [9.646, 9.429, 8.351], [1.666, 3.479, 5.492], [8.87, 7.731, 10.287], [0.365, 2.667, 7.59], [1.467, 3.692, 19.014], [10.407, 7.147, 12.653], [6.63, 6.561, 7.222], [2.725, 1.775, 7.113], [2.504, 6.864, 6.819], [7.392, 6.573, 8.666], [2.211, 1.574, 10.216], [1.266, 2.105, 11.429], [6.362, 4.365, 11.099], [6.426, 0.661, 8.794], [5.65, 0.383, 10.149], [10.322, 2.925, 11.728], [10.016, 9.482, 6.783], [9.395, 3.806, 5.719], [9.642, 2.992, 10.23], [7.448, 5.566, 11.058], [8.025, 10.112, 16.163], [0.58, 0.2, 6.6], [7.044, 3.096, 10.414], [1.262, 1.297, 7.603], [8.175, 3.65, 8.032], [7.003, 2.709, 5.792], [3.938, 2.195, 14.738], [5.057, 4.657, 10.167], [0.353, 3.848, 6.443], [1.536, 0.612, 9.032], [5.041, 6.431, 7.51], [4.904, 1.503, 12.483], [3.737, 4.37, 6.673], [2.922, 6.4, 12.349], [5.783, 1.675, 6.102], [3.136, 2.977, 6.108], [7.742, 4.865, 16.675], [4.432, 2.27, 5.375], [2.277, 7.788, 11.823], [7.929, 3.869, 6.445], [3.45, 4.489, 10.033], [0.819, 8.465, 12.198], [6.676, 9.743, 8.059], [6.801, 7.912, 6.317], [5.627, 1.62, 7.736], [6.175, 0.134, 5.66], [4.716, 9.423, 12.209], [0.434, 5.36, 7.06], [0.163, 8.031, 6.366], [10.124, 8.421, 9.538], [0.348, 9.128, 10.78], [6.014, 4.045, 12.631], [0.836, 9.662, 13.251], [0.928, 6.899, 7.273], [2.892, 5.455, 8.85], [7.207, 5.324, 6.335], [4.718, 0.331, 11.424], [0.377, 5.682, 13.223], [3.024, 2.923, 9.752], [1.97, 5.883, 13.56], [10.236, 2.558, 19.201], [1.436, 0.124, 22.612], [10.18, 8.23, 24.622], [6.618, 6.509, 20.966], [6.656, 7.736, 19.116], [3.184, 1.541, 23.096], [8.328, 6.483, 19.119], [8.497, 8.91, 18.529], [6.685, 0.171, 24.567], [10.122, 4.06, 20.628], [10.182, 6.79, 23.099], [8.489, 7.576, 15.162], [6.475, 1.97, 17.247], [8.318, 5.011, 20.435], [4.932, 7.904, 22.809], [3.268, 9.308, 20.494], [1.343, 10.293, 20.559], [4.78, 1.293, 19.07], [4.933, 9.377, 24.197], [8.444, 5.376, 22.613], [3.183, 0.172, 24.569], [8.43, 7.902, 22.811], [3.141, 2.511, 19.351], [3.151, 1.299, 21.011], [10.138, 1.295, 20.912], [6.679, 8.23, 24.625], [4.932, 2.655, 22.805], [6.684, 5.42, 24.568], [4.933, 4.127, 24.196], [1.496, 5.191, 20.461], [10.09, 5.308, 14.603], [10.186, 5.421, 24.572], [3.183, 5.422, 24.57], [3.184, 8.232, 24.623], [8.444, 0.124, 22.613], [1.435, 5.374, 22.613], [10.185, 0.17, 24.57], [10.245, 7.602, 19.209], [10.278, 6.518, 20.902], [8.433, 2.653, 22.81], [3.152, 6.576, 21.002], [5.392, 9.914, 15.648], [2.934, 9.731, 17.343], [1.432, 7.902, 22.812], [4.815, 6.792, 18.993], [3.1, 8.121, 18.918], [3.181, 6.792, 23.098], [6.68, 6.791, 23.099], [1.433, 9.377, 24.198], [3.355, 4.053, 20.621], [8.455, 3.527, 18.804], [8.847, 0.835, 18.646], [4.938, 0.128, 22.612], [10.185, 2.98, 24.62], [8.433, 9.376, 24.198], [6.681, 2.981, 24.622], [1.436, 2.653, 22.809], [1.435, 4.126, 24.198], [8.407, 10.436, 20.524], [3.185, 2.98, 24.622], [1.238, 8.961, 19.025], [4.839, 5.424, 20.505], [6.682, 1.543, 23.097], [10.017, 9.209, 20.701], [1.632, 6.565, 18.983], [8.436, 4.126, 24.197], [5.083, 10.486, 20.529], [6.752, 1.181, 20.995], [4.635, 0.27, 17.283], [10.184, 1.539, 23.096], [4.934, 5.377, 22.611], [5.603, 3.94, 15.476], [9.619, 2.088, 12.846], [3.129, 1.872, 17.204], [5.175, 9.326, 18.63], [4.479, 6.768, 12.625], [6.705, 3.635, 17.816], [10.412, 9.964, 16.929], [4.647, 3.868, 18.047], [9.071, 6.062, 15.998], [1.473, 1.143, 19.074], [0.134, 4.474, 12.17], [6.425, 4.255, 19.791], [6.5, 7.639, 16.954], [7.12, 1.666, 14.273], [6.396, 8.14, 13.709], [5.729, 2.649, 13.921], [6.769, 9.17, 20.554], [0.153, 2.186, 17.175], [2.676, 4.755, 15.979], [1.328, 0.801, 16.901], [2.479, 0.843, 13.3], [1.335, 1.026, 15.124], [3.858, 3.54, 16.211], [9.636, 0.514, 14.259], [10.14, 6.744, 17.272], [6.807, 8.683, 15.517]]}, "structure_after_r2SCAN": {"cell_angstrom": [10.5, 10.5, 30.0], "elements": "O O O O O Si Si O Si Si Si Si O O O O O O Si O O O Si O Si Si O Si Si O O O O O O Si O O O O Si O O O O Si Si Si O O O Si Si Si O O O O O O O Si O O O Si O O Si Si O O Hf O O O Hf Hf O O O O Hf O O Hf O O Hf O Hf O O O Hf O O O O O Hf Hf O O O O O O O Hf O O O O O O O Hf Hf Hf Hf O O O O O Hf O O Hf Hf O O Hf Hf O O Hf Hf O Hf Hf O O O O O O Nb O O Nb O O O O O O Nb O O O Nb Ca O Nb Ca O Nb", "tags": "0001110111010010110000111011001110100011000101001010110000100111100011111221121121211121112222111222211222222112111211222111222222121121121112211111111111111111111111111", "positions_angstrom": [[0.65, 7.372, 8.828], [7.923, 1.244, 9.057], [8.606, 9.774, 6.044], [2.734, 5.151, 11.37], [3.113, 0.523, 11.009], [7.463, 6.928, 10.247], [7.054, 9.508, 6.486], [6.315, 7.828, 10.984], [8.249, 2.792, 9.41], [5.453, 7.999, 12.358], [3.577, 5.791, 7.419], [8.695, 10.019, 17.606], [9.646, 9.429, 8.351], [1.666, 3.479, 5.492], [8.862, 7.692, 10.288], [0.365, 2.667, 7.59], [1.208, 3.567, 19.104], [10.344, 7.101, 12.672], [6.63, 6.561, 7.222], [2.725, 1.775, 7.113], [2.504, 6.864, 6.819], [7.392, 6.573, 8.666], [2.145, 1.576, 10.249], [1.176, 2.053, 11.463], [6.324, 4.319, 11.154], [6.426, 0.661, 8.794], [5.607, 0.398, 10.131], [10.253, 2.916, 11.732], [10.016, 9.482, 6.783], [9.395, 3.806, 5.719], [9.622, 3.024, 10.217], [7.388, 5.542, 11.077], [7.784, 9.988, 16.256], [0.58, 0.2, 6.6], [7.014, 3.087, 10.405], [1.262, 1.297, 7.603], [8.175, 3.65, 8.032], [7.003, 2.709, 5.792], [3.91, 1.972, 14.798], [4.99, 4.609, 10.264], [0.353, 3.848, 6.443], [1.536, 0.612, 9.032], [5.041, 6.431, 7.51], [4.917, 1.467, 12.498], [3.737, 4.37, 6.673], [2.855, 6.416, 12.375], [5.783, 1.675, 6.102], [3.136, 2.977, 6.108], [7.606, 4.737, 16.717], [4.432, 2.27, 5.375], [2.212, 7.825, 11.908], [7.929, 3.869, 6.445], [3.388, 4.499, 10.064], [0.719, 8.441, 12.228], [6.676, 9.743, 8.059], [6.801, 7.912, 6.317], [5.627, 1.62, 7.736], [6.175, 0.134, 5.66], [4.656, 9.397, 12.154], [0.434, 5.36, 7.06], [0.163, 8.031, 6.366], [10.104, 8.405, 9.537], [0.306, 9.111, 10.793], [6.024, 3.961, 12.695], [0.678, 9.638, 13.282], [0.928, 6.899, 7.273], [2.892, 5.455, 8.85], [7.207, 5.324, 6.335], [4.682, 0.327, 11.415], [0.329, 5.65, 13.273], [2.925, 2.944, 9.795], [1.924, 5.88, 13.595], [9.976, 2.444, 19.282], [1.173, -0.008, 22.699], [9.918, 8.097, 24.709], [6.368, 6.391, 21.051], [6.408, 7.61, 19.173], [2.921, 1.408, 23.182], [8.084, 6.372, 19.201], [8.264, 8.794, 18.604], [6.422, 0.039, 24.654], [9.87, 3.936, 20.716], [9.919, 6.657, 23.185], [8.256, 7.42, 15.254], [6.265, 1.866, 17.338], [8.066, 4.899, 20.511], [4.669, 7.772, 22.895], [3.022, 9.202, 20.579], [1.093, 10.187, 20.637], [4.517, 1.164, 19.141], [4.67, 9.245, 24.284], [8.181, 5.243, 22.7], [2.92, 0.039, 24.655], [8.167, 7.769, 22.898], [2.892, 2.388, 19.41], [2.873, 1.195, 21.086], [9.892, 1.176, 20.994], [6.416, 8.098, 24.712], [4.67, 2.523, 22.892], [6.421, 5.288, 24.654], [4.67, 3.994, 24.282], [1.241, 5.061, 20.545], [10.035, 5.278, 14.646], [9.923, 5.288, 24.659], [2.92, 5.29, 24.657], [2.921, 8.099, 24.71], [8.181, -0.008, 22.7], [1.172, 5.242, 22.7], [9.922, 0.037, 24.657], [10.0, 7.479, 19.296], [10.014, 6.388, 20.988], [8.17, 2.52, 22.897], [2.898, 6.457, 21.089], [5.147, 9.756, 15.732], [2.673, 9.627, 17.421], [1.169, 7.77, 22.898], [4.561, 6.685, 19.079], [2.846, 8.012, 19.015], [2.918, 6.659, 23.184], [6.418, 6.659, 23.185], [1.17, 9.244, 24.284], [3.124, 3.936, 20.659], [8.208, 3.42, 18.901], [8.615, 0.715, 18.728], [4.675, -0.004, 22.699], [9.922, 2.848, 24.706], [8.17, 9.243, 24.284], [6.418, 2.849, 24.708], [1.173, 2.52, 22.895], [1.172, 3.994, 24.284], [8.162, 10.308, 20.611], [2.922, 2.848, 24.709], [0.995, 8.842, 19.13], [4.594, 5.321, 20.593], [6.419, 1.41, 23.184], [9.759, 9.087, 20.791], [1.378, 6.437, 19.08], [8.173, 3.994, 24.284], [4.843, 10.365, 20.603], [6.495, 1.058, 21.078], [4.374, 0.127, 17.353], [9.921, 1.407, 23.182], [4.671, 5.244, 22.698], [5.468, 3.824, 15.522], [9.46, 2.083, 12.793], [2.905, 1.752, 17.251], [4.914, 9.205, 18.707], [4.426, 6.76, 12.609], [6.482, 3.544, 17.854], [10.189, 9.858, 17.018], [4.428, 3.76, 18.056], [8.928, 5.93, 16.04], [1.231, 1.022, 19.128], [0.103, 4.437, 12.221], [6.166, 4.173, 19.828], [6.261, 7.527, 17.03], [7.083, 1.58, 14.363], [6.309, 8.162, 13.718], [5.688, 2.556, 13.984], [6.522, 9.052, 20.61], [-0.096, 2.088, 17.24], [2.47, 4.489, 15.865], [1.082, 0.717, 16.952], [2.378, 0.724, 13.365], [1.147, 0.944, 15.17], [3.704, 3.364, 16.222], [9.43, 0.539, 14.226], [9.925, 6.647, 17.353], [6.599, 8.574, 15.594]]}, "run_times": ["melt and quench of 2 cells with the learned potential PET-MAD, 64 runs (169 atoms): 3,051 to 6,367 s each on 4 vCPUs (AMD EPYC).", "r²SCAN relaxation, 128 runs (169 atoms): 98 to 828 s each on 16 vCPUs (AMD EPYC, Intel Xeon).", "HSE06 single point, 3 runs (169 atoms): 492 to 898 s each on 16 vCPUs (AMD EPYC, Intel Xeon)."]}